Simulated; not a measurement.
{"formula": "CuIn", "space_group": "Cmcm", "property": "optical response and colour of a metal", "method": {"name": "r²SCAN", "program": "dft", "known_error": "In our tests on 21 metals, its reflectance near 633 nm missed the measured one by 4 percentage points in the median, but by 19 to 28 in copper, TiN and AuAl₂, and in an earlier test by 38 in VN."}, "notes": ["The spectrum is that of independent particles, without local fields or spin–orbit coupling. The free electrons' damping isn't calculated, but taken as 0.1 eV. The transitions between bands are smeared by 0.1 eV, and their lifetimes, which would smooth peaks and dips, are left out.", "A reflectance is a flat surface's at normal incidence, and the colour is that of its mirror reflection in daylight. They and ε are means over polarisations. The film is free-standing and has that mean ε, and the sunlight is AM1.5G. The sphere is far smaller than the wavelength, and a value for a range is a mean over photon energy. The dip is the lowest clear local minimum from 390 to 750 nm, and its place is only rough.", "r²SCAN puts the filled d bands of Cu too high, so any transitions from them begin too low, in a true metal by some tenths of an eV.", "The lowest plasmon is taken as the first energy at which ε₁ rises through zero with an ε₂ under 2, or under 5 if that zero is sharp. The strongest peak of energy loss can lie far higher. Over 8 eV ε₁ often grazes zero, so the plasmon can be many eV wide, and another zero could have counted. Its energy hasn't been tested against measurement."], "caution": "The crystal's structure or ground state is in some doubt; see the notes after the results.", "values": {"unscreened_plasma_energy_of_free_electrons_eV": 8.6, "least_unscreened_plasma_energy_over_polarisations_eV": 8.1, "polarisation_of_plasmon_and_onset": "none, as they are those of the mean ε", "lowest_plasmon_eV": 11.74, "interband_onset_eV": null, "reflectance_percent": {"450 nm": 74, "550 nm": 72, "633 nm": 69, "650 nm": 70}, "permittivity_at_633_nm": {"ε1": -11, "ε2": 18}, "dip_in_reflectance": {"wavelength_nm": 620, "reflectance_percent": 69}, "interband_ε2": {"0.5 eV": 117, "0.75 eV": 60, "1 eV": 29, "1.25 eV": 15, "1.5 eV": 9.0, "2 eV": 18, "3 eV": 9.7, "5 eV": 4.1}, "plasmonic_quality_−ε1/ε2_at_633_nm": 0.63, "colour_CIELAB": {"L*": 88, "a*": -2, "b*": -2, "C*": 2}, "sunlight_absorbed_by_an_opaque_piece_percent": 19, "daylight_through_a_10_nm_film_percent": 18, "width_of_hyperbolic_range_eV": 0.0, "absorption_of_a_small_sphere_in_water_um2_per_um3": {"400 to 700 nm": 11, "700 to 1350 nm": 2.3}, "mean_interband_ε2_from_800_to_2500_nm": 41}, "structure": {"cell": {"a": 3.419, "b": 9.811, "c": 4.161}, "sites": [["Cu", "4c", 0, 0.0725, 0.25], ["In", "4c", 0, 0.3493, 0.25]], "relaxed_in": "r²SCAN", "starting_structure": "a calculated one from the Alexandria database"}, "ground_state": {"method": "r²SCAN", "program": "dft", "energy_above_hull_meV_per_atom": 80, "magnetic_order": "none"}, "notes_on_the_results": {"notes": ["The free electrons' plasma energy is 8.60 eV (8.9 along a, 8.1 along b and 8.8 along c). With the transitions between bands, the lowest plasmon lies at 11.74 eV, where the mean ε₁ rises through zero and ε₂, with the free electrons' part, is 0.57.", "Up to 8 eV, the mean ε₂ of the transitions between bands has local peaks of 114 at 0.4 eV and 21 at 2.2 eV. It is already over 1 at 0.3 eV, the lowest energy that is looked at, so no onset is given. A clear window, in which it stays under 1 just above the plasmon, is looked for only where the plasmon lies under 5 eV.", "At 633 nm, by axis, ε is −23 + 14i along a, 0.23 + 27i along b and −12 + 15i along c. Depending on the polarisation, it reflects 82% along a, 58% along b and 68% along c, a contrast of 24 points.", "The absorption of a small sphere of it in water has no strong, clear peak between 0.5 and 5 eV, but rises to 112 μm² per μm³ by 5 eV. The sphere's plasmon needs ε₁ near −3.5 and a small ε₂.", "From 1.80 eV to 1.96 eV, ε₁ is negative for one polarisation and positive for another. But to count as hyperbolic it has to be larger in size than ε₂ in both, and no such range is 0.05 eV wide. Within that stretch it comes nearest at 1.88 eV, where ε is −25 + 12i along a, 1.1 + 23i along b and −13 + 13i along c.", "The remaining notes are on the crystal's structure and ground state.", "Another structure of this formula, one from Alexandria in space group P6/mmm, lies 80 meV per atom below the crystal."]}, "run_times": {"this_property": ["r²SCAN single point with independent-particle optics (4 atoms, 864 k-points, 432-point k-mesh for the optics, 56 bands, k·p interpolation between the k-points): 50 s on 4 vCPUs (Intel Xeon)."]}}